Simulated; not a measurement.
{"formula": "Hg2As3Br", "space_group": "C2/c", "property": "point defect", "of": {"defect": "interstitial H"}, "method": {"name": "HSE06 supercell at one k-point, with the atoms held where r²SCAN+rVV10 left them after a search in PBEsol, and corrected for its size", "program": "VASP 6.6.1, with our DFT code for the band gap and the permittivities, and pydefect 0.10.1 for the correction", "known_error": "Hydrogen's levels were 0.09 eV from measured ones on average in eight semiconductors."}, "notes": ["Charges from +1 to −1 were calculated, in a supercell of 48 atoms whose images lie 10.6 Å apart. There, at one mean-value k-point, away from Γ, VASP relaxed 14 defect structures with PBEsol, and then, with r²SCAN+rVV10, the best at each charge that the defect held. A relaxation stops, often at its first step in the second functional, once it is predicted to gain under 4 meV more in the first or 8 meV in the second, and that gain is counted. One that runs out of steps may have up to 50 meV left. The size correction (after Kumagai and Oba) uses a static permittivity of 18 to 21 by axis.", "Only its likeliest places were calculated, so a lower one may have been missed. Only the nearest neighbours are listed, so longer bonds may be left out.", "The remaining notes are on the crystal's structure and ground state.", "Without spin–orbit coupling, a narrow gap in r²SCAN+rVV10 of a compound of Sb, Te, Hg or Tl can be too wide as well as too narrow."], "caution": "Some of these results are doubtful; see the notes after them.", "values": {"host_band_gap_eV": 1.46, "stable_charges": [1, -1], "further_charges_may_be_stable": true, "transition_levels": [{"charges": "+1/-1", "above_valence_band_eV": 1.39, "below_conduction_band_eV": 0.07}]}, "structure": {"cell": {"a": 8.121, "b": 9.32, "c": 8.171, "beta": 99.25}, "sites": [["Hg", "8f", 0.2213, 0.1321, 0.1538], ["As", "4e", 0, 0.295, 0.25], ["As", "8f", 0.1292, 0.4387, 0.4855], ["Br", "4e", 0, 0.8653, 0.25]], "relaxed_in": "r²SCAN+rVV10", "starting_structure": "a calculated one from the Materials Project"}, "ground_state": {"method": "r²SCAN+rVV10", "program": "our DFT code", "energy_above_hull_meV_per_atom": 0, "magnetic_order": "none"}, "notes_on_the_results": {"notes": ["VASP then ran HSE06 on two of the defect's structures and on the perfect cell, with the atoms held. Those are the states that were stable in r²SCAN or might become so, and the hybrid hasn't tested any other charge. The valence-band top is the perfect cell's highest level, moved by r²SCAN's step from its k-point to the true top, and the gap of 1.5 eV is HSE06's by our DFT code. These values leave out spin–orbit coupling, which hardly changes the ground state's gap.", "As the Fermi level rises through the gap, the defect's charge goes from +1 to −1. (+1/−1) lies 1.39 eV above the valence-band top and 0.07 eV below the conduction-band bottom. It takes more than one electron at once, but there the charge 0 lies 0.06 eV higher by a hydrogen-like estimate, so near that a negative U isn't shown.", "Counting from the valence-band top, the study from r²SCAN+rVV10's energies, in the same gap, has (+1/−1) at 1.26 eV.", "At a charge of +1, it has 1 As at 1.53 Å. At a charge of −1, it has 1 As at 1.56 Å.", "The level (+1/−1) lies so near the conduction-band bottom that the charge −1 may not be stable.", "The remaining notes are on the crystal's structure and ground state.", "Learned potentials relaxed some other structures of this formula and put them higher, and DFT didn't calculate them, so one may still be lower."]}, "run_times": {"this_property": ["Our DFT code, r²SCAN single point, 2 runs (12 atoms): 11 s (32 k-points) and 27 s (147 k-points) on 4 vCPUs (AMD EPYC).", "Our DFT code, r²SCAN single point with band energies, 3 runs (12 atoms, 32 k-points): from 8 s (bands at 55 k-points) to 11 s (bands at 72 k-points) on 16 vCPUs (AMD EPYC), summing to 28 s.", "Our DFT code, HSE06 single point with band energies (12 atoms, 63 k-points, bands at 8 k-points): 3.6 min on 16 vCPUs (AMD EPYC).", "Our DFT code, r²SCAN single point with band energies (12 atoms, 75 k-points, bands at 4 k-points): 18 s on 4 vCPUs (Intel Xeon).", "Our DFT code, r²SCAN DFPT Γ-point phonons, permittivity and Born charges with their ground state (12 atoms, 75 k-points, further k-points of its own for the field's response): 3.1 min on 16 vCPUs (Intel Xeon).", "pydefect, finite-size charge corrections, 16 runs: 1 to 2 s each on 4 vCPUs, summing to 29 s.", "Its runs, timed or not, include those on the perfect crystal, and the semilocal search for the defect's structures."]}}